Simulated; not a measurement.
{"formula": "C17H9ClN2O2", "space_group": "P-1", "property": "electric field gradients and quadrupole couplings", "method": {"name": "r²SCAN+rVV10", "program": "dft", "known_error": "In our tests on 74 crystals, 83 quadrupole couplings of various elements lay typically 10% from the measured ones, and within 25% four times in five, though small ones can be far off."}, "notes": ["The gradients are for atoms at rest. Vzz is the tensor's principal value of largest size. A coupling is the size of eQVzz/h, for the isotope's tabulated quadrupole moment Q (Stone, IAEA, INDC(NDS)-0833, 2021). A site's number counts its element's sites in the structure's order.", "Our tests had no ²H, and no ¹⁴N in a molecule. Where water or a CH₃, NH₃ or NH₄ group turns, a measured coupling is an average, and can be far smaller.", "The remaining notes are on the crystal's structure and ground state.", "In a crystal of molecules, the gap in r²SCAN+rVV10 was typically 35 to 45% narrower than by G₀W₀ in our tests."], "caution": "Some of these results are doubtful; see the notes after them.", "structure": {"cell": {"a": 7.807, "b": 8.083, "c": 12.512, "alpha": 71.87, "beta": 77.69, "gamma": 59.72}, "sites": [["C", "2i", 0.009, 0.3896, 0.3025], ["C", "2i", 0.0434, 0.7506, 0.6303], ["C", "2i", 0.0742, 0.4228, 0.6736], ["C", "2i", 0.1173, 0.1076, 0.7236], ["C", "2i", 0.119, 0.3047, 0.1155], ["C", "2i", 0.1739, 0.714, 0.5337], ["C", "2i", 0.2024, 0.3899, 0.5739], ["C", "2i", 0.2434, 0.0608, 0.6266], ["C", "2i", 0.2488, 0.5389, 0.5041], ["C", "2i", 0.2843, 0.2029, 0.5513], ["C", "2i", 0.2999, 0.2734, 0.0388], ["C", "2i", 0.3359, 0.3367, 0.1995], ["C", "2i", 0.3383, 0.7706, 0.0692], ["C", "2i", 0.3428, 0.2376, 0.933], ["C", "2i", 0.3862, 0.7343, 0.962], ["C", "2i", 0.4309, 0.2886, 0.0902], ["C", "2i", 0.4735, 0.7828, 0.1194], ["H", "2i", 0.019, 0.1093, 0.3479], ["H", "2i", 0.0845, -0.0045, 0.7842], ["H", "2i", 0.2121, 0.8274, 0.4817], ["H", "2i", 0.1999, 0.7821, 0.1153], ["H", "2i", 0.2397, 0.2273, 0.8927], ["H", "2i", 0.307, 0.9133, 0.615], ["H", "2i", 0.2853, 0.7187, 0.9234], ["H", "2i", 0.3442, 0.5116, 0.4279], ["H", "2i", 0.3777, 0.1765, 0.4743], ["O", "2i", 0.0253, 0.7053, 0.8963], ["O", "2i", 0.4004, 0.3592, 0.2706], ["N", "2i", 0.0335, 0.2814, 0.7469], ["N", "2i", 0.1467, 0.3487, 0.2083], ["Cl", "2i", 0.4106, 0.8259, 0.2533]], "relaxed_in": "r²SCAN+rVV10", "starting_structure": "a measured one from the Crystallography Open Database"}, "values": {"sites": {"C1": {"Vzz_1e21_V_per_m2": -2.76, "asymmetry": 0.51}, "C2": {"Vzz_1e21_V_per_m2": 2.93, "asymmetry": 0.08}, "C3": {"Vzz_1e21_V_per_m2": 2.27, "asymmetry": 0.68}, "C4": {"Vzz_1e21_V_per_m2": 3.31, "asymmetry": 0.43}, "C5": {"Vzz_1e21_V_per_m2": 3.4, "asymmetry": 0.74}, "C6": {"Vzz_1e21_V_per_m2": 2.75, "asymmetry": 0.28}, "C7": {"Vzz_1e21_V_per_m2": 2.84, "asymmetry": 0.14}, "C8": {"Vzz_1e21_V_per_m2": 2.96, "asymmetry": 0.16}, "C9": {"Vzz_1e21_V_per_m2": 3.21, "asymmetry": 0.23}, "C10": {"Vzz_1e21_V_per_m2": 3.68, "asymmetry": 0.2}, "C11": {"Vzz_1e21_V_per_m2": 2.42, "asymmetry": 0.6}, "C12": {"Vzz_1e21_V_per_m2": 3.34, "asymmetry": 0.83}, "C13": {"Vzz_1e21_V_per_m2": 2.99, "asymmetry": 0.36}, "C14": {"Vzz_1e21_V_per_m2": 2.81, "asymmetry": 0.28}, "C15": {"Vzz_1e21_V_per_m2": 3.54, "asymmetry": 0.2}, "C16": {"Vzz_1e21_V_per_m2": 2.23, "asymmetry": 0.64}, "C17": {"Vzz_1e21_V_per_m2": -3.62, "asymmetry": 0.56}, "H1": {"Vzz_1e21_V_per_m2": 2.87, "asymmetry": 0.06, "isotope": "2H", "quadrupole_coupling_size_MHz": 0.198, "highest_NQR_line_MHz": 0.151}, "H2": {"Vzz_1e21_V_per_m2": 2.71, "asymmetry": 0.07, "isotope": "2H", "quadrupole_coupling_size_MHz": 0.188, "highest_NQR_line_MHz": 0.144}, "H3": {"Vzz_1e21_V_per_m2": 2.91, "asymmetry": 0.06, "isotope": "2H", "quadrupole_coupling_size_MHz": 0.201, "highest_NQR_line_MHz": 0.153}, "H4": {"Vzz_1e21_V_per_m2": 2.72, "asymmetry": 0.07, "isotope": "2H", "quadrupole_coupling_size_MHz": 0.188, "highest_NQR_line_MHz": 0.144}, "H5": {"Vzz_1e21_V_per_m2": 2.77, "asymmetry": 0.06, "isotope": "2H", "quadrupole_coupling_size_MHz": 0.191, "highest_NQR_line_MHz": 0.146}, "H6": {"Vzz_1e21_V_per_m2": 2.88, "asymmetry": 0.07, "isotope": "2H", "quadrupole_coupling_size_MHz": 0.199, "highest_NQR_line_MHz": 0.153}, "H7": {"Vzz_1e21_V_per_m2": 2.75, "asymmetry": 0.03, "isotope": "2H", "quadrupole_coupling_size_MHz": 0.19, "highest_NQR_line_MHz": 0.144}, "H8": {"Vzz_1e21_V_per_m2": 2.8, "asymmetry": 0.07, "isotope": "2H", "quadrupole_coupling_size_MHz": 0.193, "highest_NQR_line_MHz": 0.148}, "H9": {"Vzz_1e21_V_per_m2": 2.82, "asymmetry": 0.05, "isotope": "2H", "quadrupole_coupling_size_MHz": 0.195, "highest_NQR_line_MHz": 0.148}, "O1": {"Vzz_1e21_V_per_m2": -15.7, "asymmetry": 0.06, "isotope": "17O", "quadrupole_coupling_size_MHz": 9.69, "highest_NQR_line_MHz": 2.9}, "O2": {"Vzz_1e21_V_per_m2": -15.8, "asymmetry": 0.1, "isotope": "17O", "quadrupole_coupling_size_MHz": 9.81, "highest_NQR_line_MHz": 2.94}, "N1": {"Vzz_1e21_V_per_m2": -9.52, "asymmetry": 0.24, "isotope": "14N", "quadrupole_coupling_size_MHz": 4.7, "highest_NQR_line_MHz": 3.8}, "N2": {"Vzz_1e21_V_per_m2": -7.56, "asymmetry": 0.19, "isotope": "14N", "quadrupole_coupling_size_MHz": 3.74, "highest_NQR_line_MHz": 2.98}, "Cl": {"Vzz_1e21_V_per_m2": 34.8, "asymmetry": 0.16, "Vzz_axis": "towards a neighbouring C", "isotope": "35Cl", "quadrupole_coupling_size_MHz": 68.7, "highest_NQR_line_MHz": 34.5}}}, "ground_state": {"method": "r²SCAN+rVV10", "program": "dft", "energy_above_hull_meV_per_atom": 276, "magnetic_order": "none"}, "notes_on_the_results": {"notes": ["By Löwdin's projections, Cl's p orbital along the axis of Vzz holds 1.28 electrons, and the two across it 1.93 each on average. These counts move charge from anions to cations, so they compare only between sites with like neighbours, and to about 0.03 electron. In our tests such counts followed large changes of a gradient, but not always those of about 10%.", "Where the asymmetry is near 1, Vzz's sign and axis say little.", "The remaining notes are on the crystal's structure and ground state.", "Its volume ends 7% smaller than in the measured structure from which it began. The calculation leaves out thermal and zero-point expansion."]}, "run_times": {"this_property": ["r²SCAN+rVV10 single point with electric field gradients (62 atoms, 75 k-points): 49 s on 16 vCPUs (Intel Xeon).", "r²SCAN+rVV10 single point (62 atoms, 75 k-points): 47 s on 16 vCPUs (AMD EPYC).", "Together these used 26 vCPU-minutes."]}}